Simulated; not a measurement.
{"formula": "BiCuHfS4", "space_group": "Imma", "property": "effective masses", "method": {"name": "r²SCAN without spin–orbit coupling or phonons, as the bare bands' conductivity masses, averaged over each edge's carriers at 300 K", "program": "The DFT code and BoltzTraP2 26.3.1"}, "notes": ["A carrier's mass is the harmonic mean over directions.", "The distance to the next band is the least at one k-point, among the states within 0.1 eV of the edge.", "Spin–orbit coupling on its heavy atoms can change the masses markedly.", "Coordinates of k are in the reciprocal axes of the conventional cell.", "The remaining notes are on the crystal's structure and ground state.", "r²SCAN puts Cu's and Ag's filled d levels too high, so such a compound's gap is typically 0.6 to 1.1 eV too narrow, and can close."], "caution": "Some of these results are doubtful; see the notes after them.", "values": {"electron_mass_mₑ": 0.42, "electron_masses_by_direction_mₑ": {"along b": 0.32, "along a": 0.4, "along c": 0.69}, "electron_density_of_states_mass_mₑ": 0.41, "effective_density_of_conduction_states_at_300_K_per_cm3": 6.6e+18, "conduction_bottom_at": "Γ", "distance_to_the_next_conduction_band_eV": 0.77, "hole_mass_mₑ": 0.75, "hole_masses_by_direction_mₑ": {"along c": 0.49, "along b": 0.9, "along a": 1.1}, "hole_density_of_states_mass_mₑ": 1.0, "effective_density_of_valence_states_at_300_K_per_cm3": 2.7e+19, "valence_top_at": "zone-boundary point k = (0, 0, 1)", "distance_to_the_next_valence_band_eV": 0.02}, "structure": {"cell": {"a": 7.492, "b": 7.591, "c": 10.902}, "sites": [["Bi", "4a", 0, 0, 0], ["Cu", "4e", 0, 0.25, 0.6212], ["Hf", "4c", 0.25, 0.25, 0.25], ["S", "8h", 0, 0.0139, 0.2553], ["S", "8i", 0.2324, 0.25, 0.4825]], "relaxed_in": "r²SCAN", "starting_structure": "a calculated one from the Alexandria database"}, "ground_state": {"method": "r²SCAN", "program": "dft", "energy_above_hull_meV_per_atom": 23, "magnetic_order": "none"}, "notes_on_the_results": {"notes": ["The gap of these bands, 0.63 eV, is well under HSE06's with spin–orbit coupling, 1.13, so their edges may be other states than the real ones, or have other shapes."], "on_the_method": {"known_error": "These bands' gap is far from HSE06's, which our tests don't cover, and a light band's mass can then be off by a factor of two or more."}}, "run_times": {"this_property": ["r²SCAN single point with band energies, 6 runs (14 atoms, 72 k-points): from 11 s (bands at 40 k-points) to 27 s (bands at 320 k-points) on 16 vCPUs (AMD EPYC), summing to 1.9 min.", "BoltzTraP2, band interpolation and Boltzmann transport (14 atoms, 4 bands, 662 irreducible k-points): 25 s on 4 vCPUs (AMD EPYC).", "Together these used 32 vCPU-minutes."]}}